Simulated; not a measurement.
{"formula": "ScCo3B2", "space_group": "P6/mmm", "property": "altermagnetism and spin splitting", "method": {"name": "r²SCAN", "program": "dft", "known_error": "Its classing of a given order agreed with a second analysis for all 137 antiferromagnets in our tests, so it is as sure as the calculated order and structure."}, "notes": ["The remaining notes are on the crystal's structure and ground state.", "r²SCAN puts the magnetic metals Cr, Fe and Co too low in energy beside many of their compounds, so one that has been made can seem unstable, most of all where that element is among its competing phases.", "r²SCAN can give a metal moments that are too large, or that the real one lacks, and can choose the wrong order."], "structure": {"cell": {"a": 4.917, "c": 2.892}, "sites": [["Sc", "1a", 0, 0, 0], ["Co", "3g", 0.5, 0, 0.5], ["B", "2c", "1/3", "2/3", 0]], "relaxed_in": "r²SCAN", "starting_structure": "a measured one from the Crystallography Open Database"}, "values": {"is_altermagnet": false, "largest_spin_moment_within_a_sphere_μB": 0.55}, "ground_state": {"method": "r²SCAN", "program": "dft", "energy_above_hull_meV_per_atom": 7, "magnetic_order": "antiferromagnetic"}, "notes_on_the_results": {"notes": ["In the calculated order, spins are opposed in 2/3 of the Co–Co pairs at 2.46 Å and in none at 2.89 Å. The real crystal's pattern can be another.", "It isn't an altermagnet, since a translation takes one spin's atoms to the other's, which makes the two spins' bands the same at every k-point. None of the orders that were searched is one."]}}